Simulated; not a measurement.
{"molecule": "YCl2(NHMe)", "what": "How dichloro(methylamido)yttrium ionises, takes up an electron and breaks into ions, in the gas", "formula": "CH4Cl2NY", "ligands": {"NHMe": "methylamido"}, "about": "Each species is calculated as one molecule in vacuum, in its lowest form found. Molecules are chosen to fill series, and some have never been made.", "series": ["The ions of MCl2(NHMe), in the gas", "The ions of YCl2X, in the gas", "The ions of YCl₃₋ₙ(NHMe)ₙ, in the gas", "Ions by the loss of Cl from MCl2(NHMe), in the gas", "Ions by the loss of Cl from YCl2X, in the gas", "Ions by the loss of NHMe from MCl2(NHMe), in the gas", "Ions by the loss of X from YCl2X, in the gas"], "method": {"program": "PySCF 2.15.1, with density fitting. Our own code converges most of its orbitals, by direct minimisation, moves the atoms, and does some of its sums in a faster order.", "structures": "Relaxed in ωB97X-D3(BJ) and def2-TZVP (def2-SVP on C and H past 12 atoms), with core potentials beyond Kr, and with diffuse s and p functions for an anion. Differences of its forces gave the harmonic vibrations. Hirshfeld's charges and spins rest on spherical, spin-restricted Hartree–Fock atoms in their ground configurations, with fractional fillings.", "search": "A neutral's shapes, conformers and spins were searched with the learned potential OrbMol-v2, and then with DFT. Each ion was relaxed in its likely spins, first in def2-SVP, from the neutral's structure, from forms that the potential proposed and, with up to 8 atoms, from stretched and bent ones. It's the lowest form that any start reached, even if its bonds changed. Other isomers weren't searched for, and may lie lower.", "energies": "Differences of single points on those structures, with all electrons and scalar relativity (X2C), in x2c-TZVPPall with diffuse s, p and d functions (on H, x2c-TZVPall with a diffuse s). Each electronic state is the lowest found in ωB97X-D3(BJ), and the other methods start from it. Open shells are unrestricted, and so is a singlet where that was found to lower it. The main method is ωB97M-V, whose VV10 term is added after convergence, and B2GP-PLYP is a double hybrid. Each species has the spin that is lowest in ωB97M-V, unless all three other functionals put another lower. PBE0, and r²SCAN more so, tend to spread a hole or an extra electron too widely, which makes such ions too stable. An anion counts only if it holds its electron, in ωB97M-V and at its own structure, since the energy of one that doesn't depends on the basis.", "CCSD(T)": "On BHandHLYP's determinant of the same state, in x2c-QZVPPall with diffuse s to f functions (on H, x2c-TZVPPall with diffuse s and p). The empty orbitals are cut to the natural ones with fillings over about 10⁻⁴, and MP2 adds the rest. The valence is correlated, with the outer core of groups 1 to 12 and the filled d shell of groups 13 and 14. It isn't extrapolated to a complete basis.", "shared_terms": "Every method's value includes the same spin–orbit shift, from two-component X2C with Boettger's screening, in a split-valence basis, with 30% exact and 70% non-collinear Slater exchange, whose spin part is scaled where a transition metal's spin would otherwise change. In tests that scaling itself lowered a state by up to 0.14 eV (2% of an ionisation energy), and which states had it isn't recorded. The shift can also miss much of a degenerate level's lowering, which matters most in small radicals of heavy metals. Adiabatic values and thresholds are for 0 K, with the same unscaled zero-point energies. Vertical ones have none. An affinity is positive where the anion lies below the neutral.", "neutrals_whose_search_was_refined_in_PBE0-D3(BJ)_in_dft": ["YCl2(NHMe)", "YCl2", "NHMe"]}, "checks_against_measurements": ["On 24 measured vertical ionisation energies of transition metals' compounds (d⁰ and d¹⁰ halides and oxides, metallocenes and two carbonyls), ωB97M-V is off by a mean of 0.22 eV (2.3%), which passes the limit of 5% that was set beforehand, as do its trends. It had no case like this one, so this counts as unchecked.", "On 23 measured adiabatic ionisation energies of transition metals' compounds (small oxides, carbonyls, Cp compounds and three monofluorides), ωB97M-V is off by a mean of 0.22 eV (2.9%), which passes the limit of 5% that was set beforehand, as do its trends. It had no case like this one, so this counts as unchecked.", "On 36 measured adiabatic electron affinities of transition metals' compounds (mostly oxides and carbonyls, with only two halides), ωB97M-V is off by a mean of 0.20 eV (9.8%), which passes the limit of 12% that was set beforehand, as do its trends. It had no case like this one, so this counts as unchecked.", "On 14 measured vertical detachment energies (two thirds of them of metal halides' closed-shell anions), ωB97M-V is off by a mean of 0.13 eV (2.7%), but that is too few to judge. It gave no value for 1 more. Its mean signed error is -2.0%, and its largest is 0.22 eV. Its differences between related molecules are 17% off, and 5 of the 5 that are clearly not zero have the right sign. The other methods' mean errors are PBE0-D3(BJ) 11.1% on 14, r²SCAN-D4 15.0% on 14, B2GP-PLYP-D3(BJ) 5.4% on 14, CCSD(T) 1.2% on 14.", "On 16 measured thresholds of dissociative ionisation (of halomethanes, three hydrides and three carbonyls), ωB97M-V is off by a mean of 0.25 eV (2.1%), which passes the limit of 3% that was set beforehand, as do its trends. It had no case like this one, so this counts as unchecked.", "Vertical affinities and the other thresholds have no check of their own."], "check_of_the_search": "120 of these molecules, of up to 25 atoms, were drawn at random and calculated again from other starts, with twice the search. Of 63 main-group ones, 59 kept their ionisation energies and adiabatic affinity within 0.05 eV (about 0.5% of an ionisation energy), and in 1 a value changed by over 0.2 eV or only one search found the ion. Of 57 with a transition metal, 54 kept their ionisation energies and adiabatic affinity within 0.05 eV (about 0.5% of an ionisation energy), and in none a value changed by over 0.2 eV or only one search found the ion.", "check_in_a_second_code": "Psi4 1.11 repeated ωB97M-V's single points for 56 small molecules drawn at random, from its own first guess and with no search for the electronic state. Of 99 adiabatic ionisation energies and affinities, 88 agree within 0.02 eV (about 0.2% of an ionisation energy, or 1% of an affinity), and 9 differ by over 0.1 eV. In 8 of those Psi4's total energies are the higher, as they would be if it stopped in a higher state. The median difference is 0.3 meV. ", "ionisation": {"vertical_ionisation_energy": {"eV": {"ωB97M-V": 9.07, "PBE0-D3(BJ)": 8.95, "r²SCAN-D4": 8.86, "B2GP-PLYP-D3(BJ)": 9.09, "CCSD(T)": 9.17}, "agreement": "They agree on its sign, and span 0.31 eV (3% of ωB97M-V's).", "of_which_eV": {"spin–orbit": 0.0}}, "adiabatic_ionisation_energy": {"eV": {"ωB97M-V": 8.33, "PBE0-D3(BJ)": 8.21, "r²SCAN-D4": 8.12, "B2GP-PLYP-D3(BJ)": 8.35, "CCSD(T)": 8.43}, "agreement": "They agree on its sign, and span 0.31 eV (4% of ωB97M-V's).", "of_which_eV": {"zero-point": -0.03, "spin–orbit": 0.0}}, "the_ion's_relaxation_from_the_neutral's_structure_in_ωB97M-V_eV": -0.7, "the_orbital_that_is_emptied_in_ωB97M-V": {"percent_on": {"N 2p": 75, "H 1s": 10, "Y 4d": 8}, "rms_radius_Å": 1.4, "without_that_electron_it_is_a": "doublet"}}, "attachment": {"vertical_electron_affinity": {"eV": {"ωB97M-V": 0.73, "PBE0-D3(BJ)": 0.89, "r²SCAN-D4": 0.93, "B2GP-PLYP-D3(BJ)": 0.83, "CCSD(T)": 0.85}, "agreement": "They agree on its sign, and span 0.20 eV (27% of ωB97M-V's).", "of_which_eV": {"spin–orbit": 0.0}}, "adiabatic_electron_affinity": {"eV": {"ωB97M-V": 0.91, "PBE0-D3(BJ)": 1.02, "r²SCAN-D4": 1.05, "B2GP-PLYP-D3(BJ)": 0.99, "CCSD(T)": 1.06}, "agreement": "They agree on its sign, and span 0.15 eV (16% of ωB97M-V's).", "of_which_eV": {"zero-point": 0.03, "spin–orbit": 0.0}}, "anion's_vertical_detachment_energy": {"eV": {"ωB97M-V": 1.09, "PBE0-D3(BJ)": 1.21, "r²SCAN-D4": 1.2, "B2GP-PLYP-D3(BJ)": 1.17, "CCSD(T)": 1.23}, "agreement": "They agree on its sign, and span 0.14 eV (13% of ωB97M-V's).", "of_which_eV": {"spin–orbit": 0.0}}, "the_ion's_relaxation_from_the_neutral's_structure_in_ωB97M-V_eV": -0.14, "the_extra_electron's_orbital_in_the_relaxed_anion_in_ωB97M-V": {"percent_on": {"Y 5s": 45, "Y 4d": 26, "beyond the free atoms' filled and partly filled shells": 25}, "rms_radius_Å": 2.4, "without_that_electron_it_is_a": "singlet"}}, "breaking": {"a_threshold_is": "The least energy that an electron has to bring, for two parts at rest in their lowest forms. An ion can appear later than that, since no barrier or rate of breaking is calculated, and attachment happens only at the molecule's resonances, which aren't calculated either. A negative threshold means that the step gives out energy. To break a bond into neutrals or an ion pair, an electron usually has to excite the molecule first, which can take several eV more than the energy given. Only the breaks that are listed were calculated, and another, such as one within a ligand or the loss of H2 or HX, may need less.", "breaks": [{"parts": [{"species": "YCl(NHMe)", "name": "chloro(methylamido)yttrium", "spins": {"YCl(NHMe)": "doublet", "YCl(NHMe)⁺": "singlet", "YCl(NHMe)⁻": "singlet"}, "in_ωB97M-V_eV": {"adiabatic ionisation energy": 5.85, "adiabatic electron affinity": 1.1}}, {"species": "Cl", "name": "chlorine atom", "spins": {"Cl": "doublet", "Cl⁺": "triplet", "Cl⁻": "singlet"}, "in_ωB97M-V_eV": {"adiabatic ionisation energy": 12.99, "adiabatic electron affinity": 3.59}}], "thresholds": [{"bond dissociation energy at 0 K": "YCl2(NHMe) → YCl(NHMe) + Cl", "eV": {"ωB97M-V": 5.46, "PBE0-D3(BJ)": 5.32, "r²SCAN-D4": 5.4, "B2GP-PLYP-D3(BJ)": 5.35, "CCSD(T)": 5.38}, "agreement": "They agree on its sign, and span 0.14 eV (3% of ωB97M-V's).", "of_which_eV": {"zero-point": -0.04, "spin–orbit": -0.04}}, {"dissociative ionisation": "e⁻ + YCl2(NHMe) → YCl(NHMe)⁺ + Cl + 2 e⁻", "eV": {"ωB97M-V": 11.31, "PBE0-D3(BJ)": 11.2, "r²SCAN-D4": 11.22, "B2GP-PLYP-D3(BJ)": 11.27, "CCSD(T)": 11.33}, "agreement": "They agree on its sign, and span 0.13 eV (1% of ωB97M-V's).", "of_which_eV": {"zero-point": -0.01, "spin–orbit": -0.04}, "dissociation_energy_of_YCl2(NHMe)⁺_into_these_in_ωB97M-V_eV": 2.98}, {"dissociative ionisation": "e⁻ + YCl2(NHMe) → YCl(NHMe) + Cl⁺ + 2 e⁻", "eV": {"ωB97M-V": 18.45, "PBE0-D3(BJ)": 18.29, "r²SCAN-D4": 18.43, "B2GP-PLYP-D3(BJ)": 18.24, "CCSD(T)": 18.28}, "agreement": "They agree on its sign, and span 0.21 eV (1% of ωB97M-V's).", "of_which_eV": {"zero-point": -0.04, "spin–orbit": -0.01}, "dissociation_energy_of_YCl2(NHMe)⁺_into_these_in_ωB97M-V_eV": 10.12}, {"dissociative attachment": "e⁻ + YCl2(NHMe) → YCl(NHMe)⁻ + Cl", "eV": {"ωB97M-V": 4.36, "PBE0-D3(BJ)": 4.34, "r²SCAN-D4": 4.53, "B2GP-PLYP-D3(BJ)": 4.28, "CCSD(T)": 4.13}, "agreement": "They agree on its sign, and span 0.40 eV (9% of ωB97M-V's).", "of_which_eV": {"zero-point": -0.06, "spin–orbit": -0.04}, "dissociation_energy_of_YCl2(NHMe)⁻_into_these_in_ωB97M-V_eV": 5.27}, {"dissociative attachment": "e⁻ + YCl2(NHMe) → YCl(NHMe) + Cl⁻", "eV": {"ωB97M-V": 1.88, "PBE0-D3(BJ)": 1.8, "r²SCAN-D4": 1.83, "B2GP-PLYP-D3(BJ)": 1.84, "CCSD(T)": 1.86}, "agreement": "They agree on its sign, and span 0.08 eV (4% of ωB97M-V's).", "of_which_eV": {"zero-point": -0.04, "spin–orbit": 0.0}, "dissociation_energy_of_YCl2(NHMe)⁻_into_these_in_ωB97M-V_eV": 2.78}, {"ion pair": "e⁻ + YCl2(NHMe) → YCl(NHMe)⁺ + Cl⁻ + e⁻", "eV": {"ωB97M-V": 7.73, "PBE0-D3(BJ)": 7.68, "r²SCAN-D4": 7.65, "B2GP-PLYP-D3(BJ)": 7.76, "CCSD(T)": 7.81}, "agreement": "They agree on its sign, and span 0.16 eV (2% of ωB97M-V's).", "of_which_eV": {"zero-point": -0.01, "spin–orbit": 0.0}}]}, {"parts": [{"species": "YCl2", "name": "yttrium dichloride", "spins": {"YCl2": "doublet", "YCl2⁺": "singlet", "YCl2⁻": "singlet"}, "in_ωB97M-V_eV": {"adiabatic ionisation energy": 6.56, "adiabatic electron affinity": 1.59}}, {"species": "NHMe", "name": "methylaminyl radical", "spins": {"NHMe": "doublet", "NHMe⁺": "singlet", "NHMe⁻": "singlet"}, "in_ωB97M-V_eV": {"adiabatic ionisation energy, to NHMe⁺ (rearranged)": 5.94, "adiabatic electron affinity": 0.39}, "notes": ["NHMe⁺ has 1 stretched or broken C–H bond (2.00 Å) and 1 new N–H contact at a bonding distance (1.02 Å).", "In the search's def2-SVP, the lowest form with the neutral's bonds is a triplet 3.9 eV higher, which may not be a minimum."]}], "thresholds": [{"bond dissociation energy at 0 K": "YCl2(NHMe) → YCl2 + NHMe", "eV": {"ωB97M-V": 4.04, "PBE0-D3(BJ)": 3.88, "r²SCAN-D4": 3.84, "B2GP-PLYP-D3(BJ)": 3.97, "CCSD(T)": 4.07}, "agreement": "They agree on its sign, and span 0.23 eV (6% of ωB97M-V's).", "of_which_eV": {"zero-point": -0.12, "spin–orbit": 0.0}}, {"dissociative ionisation": "e⁻ + YCl2(NHMe) → YCl2⁺ + NHMe + 2 e⁻", "eV": {"ωB97M-V": 10.6, "PBE0-D3(BJ)": 10.46, "r²SCAN-D4": 10.36, "B2GP-PLYP-D3(BJ)": 10.6, "CCSD(T)": 10.71}, "agreement": "They agree on its sign, and span 0.35 eV (3% of ωB97M-V's).", "of_which_eV": {"zero-point": -0.11, "spin–orbit": 0.0}, "dissociation_energy_of_YCl2(NHMe)⁺_into_these_in_ωB97M-V_eV": 2.26}, {"dissociative ionisation": "e⁻ + YCl2(NHMe) → YCl2 + NHMe⁺ (rearranged) + 2 e⁻", "eV": {"ωB97M-V": 9.98, "PBE0-D3(BJ)": 9.98, "r²SCAN-D4": 10.03, "B2GP-PLYP-D3(BJ)": 9.93, "CCSD(T)": 10.02}, "agreement": "They agree on its sign, and span 0.10 eV (1% of ωB97M-V's).", "of_which_eV": {"zero-point": 0.02, "spin–orbit": 0.0}, "dissociation_energy_of_YCl2(NHMe)⁺_into_these_in_ωB97M-V_eV": 1.65}, {"dissociative attachment": "e⁻ + YCl2(NHMe) → YCl2⁻ + NHMe", "eV": {"ωB97M-V": 2.45, "PBE0-D3(BJ)": 2.52, "r²SCAN-D4": 2.65, "B2GP-PLYP-D3(BJ)": 2.45, "CCSD(T)": 2.43}, "agreement": "They agree on its sign, and span 0.22 eV (9% of ωB97M-V's).", "of_which_eV": {"zero-point": -0.13, "spin–orbit": 0.0}, "dissociation_energy_of_YCl2(NHMe)⁻_into_these_in_ωB97M-V_eV": 3.35}, {"dissociative attachment": "e⁻ + YCl2(NHMe) → YCl2 + NHMe⁻", "eV": {"ωB97M-V": 3.65, "PBE0-D3(BJ)": 3.61, "r²SCAN-D4": 3.59, "B2GP-PLYP-D3(BJ)": 3.61, "CCSD(T)": 3.63}, "agreement": "They agree on its sign, and span 0.06 eV (2% of ωB97M-V's).", "of_which_eV": {"zero-point": -0.17, "spin–orbit": 0.0}, "dissociation_energy_of_YCl2(NHMe)⁻_into_these_in_ωB97M-V_eV": 4.56}, {"ion pair": "e⁻ + YCl2(NHMe) → YCl2⁻ + NHMe⁺ (rearranged) + e⁻", "eV": {"ωB97M-V": 8.39, "PBE0-D3(BJ)": 8.62, "r²SCAN-D4": 8.84, "B2GP-PLYP-D3(BJ)": 8.41, "CCSD(T)": 8.38}, "agreement": "They agree on its sign, and span 0.46 eV (5% of ωB97M-V's).", "of_which_eV": {"zero-point": 0.01, "spin–orbit": 0.0}}]}], "notes": ["In ωB97M-V the lowest dissociative ionisation here is e⁻ + YCl2(NHMe) → YCl2 + NHMe⁺ (rearranged) + 2 e⁻, at 9.98 eV. It's the lowest in the other methods too.", "Of the thresholds given, the lowest whose ion keeps its own bonds is e⁻ + YCl2(NHMe) → YCl2⁺ + NHMe + 2 e⁻, at 10.60 eV.", "In ωB97M-V the lowest dissociative attachment here is e⁻ + YCl2(NHMe) → YCl(NHMe) + Cl⁻, at 1.88 eV. It's the lowest in the other methods too."]}, "structures": [{"species": "YCl2(NHMe)", "spin": "singlet", "in_ωB97X-D3(BJ)": {"parts": [{"part": "Y", "count": 1, "Hirshfeld_charge_e": 0.87}, {"part": "Cl", "count": 2, "distances_Å": {"Y–Cl": 2.463}, "Hirshfeld_charge_e": -0.33}, {"part": "NHMe", "count": 1, "distances_Å": {"Y–N": 2.097}, "Hirshfeld_charge_e": -0.22}], "angles_degrees": {"Cl–Y–Cl": [128], "Cl–Y–N": [116]}, "zero_point_energy_eV": 1.511, "atoms_Å": "Y 0.000 0.000 0.000; Cl -1.964 -1.448 0.337; Cl 0.432 2.229 0.969; C 2.709 -0.058 -1.655; N 1.479 -0.755 -1.281; H 2.744 0.923 -1.167; H 2.776 0.117 -2.735; H 3.608 -0.603 -1.345; H 1.436 -1.660 -1.734"}}, {"species": "YCl2(NHMe)⁺", "spin": "doublet", "⟨S²⟩_in_ωB97M-V": 0.75, "starts_relaxed": {"by the learned potential": 22, "by DFT": 2}, "in_ωB97X-D3(BJ)": {"parts": [{"part": "Y", "count": 1, "Hirshfeld_charge_e": 1.05, "Hirshfeld_spin": 0.04}, {"part": "Cl", "count": 2, "distances_Å": {"Y–Cl": 2.374}, "Hirshfeld_charge_e": -0.21, "Hirshfeld_spin": 0.01}, {"part": "NHMe", "count": 1, "distances_Å": {"Y–N": 2.369}, "Hirshfeld_charge_e": 0.37, "Hirshfeld_spin": 0.95}], "angles_degrees": {"Cl–Y–Cl": [119], "Cl–Y–N": [99, 100]}, "zero_point_energy_eV": 1.476, "atoms_Å": "Y 0.000 0.000 0.000; Cl -2.017 -0.864 -0.904; Cl 0.351 2.353 0.022; C 2.523 0.241 -2.291; N 1.517 -0.599 -1.718; H 2.675 1.146 -1.707; H 2.215 0.510 -3.316; H 3.462 -0.319 -2.411; H 1.421 -1.461 -2.261"}}, {"species": "YCl2(NHMe)⁻", "spin": "doublet", "⟨S²⟩_in_ωB97M-V": 0.75, "starts_relaxed": {"by the learned potential": 22, "by DFT": 2}, "in_ωB97X-D3(BJ)": {"parts": [{"part": "Y", "count": 1, "Hirshfeld_charge_e": 0.17, "Hirshfeld_spin": 0.93}, {"part": "Cl", "count": 2, "distances_Å": {"Y–Cl": 2.528}, "Hirshfeld_charge_e": -0.41, "Hirshfeld_spin": 0.02}, {"part": "NHMe", "count": 1, "distances_Å": {"Y–N": 2.148}, "Hirshfeld_charge_e": -0.36, "Hirshfeld_spin": 0.03}], "angles_degrees": {"Cl–Y–Cl": [118], "Cl–Y–N": [108]}, "zero_point_energy_eV": 1.478, "atoms_Å": "Y 0.000 0.000 0.000; Cl -2.248 -1.079 -0.422; Cl 0.077 2.517 0.228; C 2.459 0.149 -2.129; N 1.307 -0.564 -1.608; H 2.602 1.079 -1.566; H 2.349 0.440 -3.186; H 3.399 -0.419 -2.042; H 1.144 -1.410 -2.142"}}], "run_times": ["ωB97X-D3(BJ) relaxations of a neutral species, with its vibrations, and its single points in four functionals and with spin–orbit coupling, and its ions at that structure, its Hartree–Fock orbitals and its dipole in small fields, in PySCF (9 atoms): 364 s on 8 vCPUs (AMD EPYC).", "CCSD(T) in a quadruple-zeta basis, in PySCF, 6 runs (9 atoms): 284 to 1,782 s each on 16 vCPUs (AMD EPYC, Intel Xeon).", "search over the ions' shapes, conformers and spins, with the learned potential OrbMol-v2, 4 runs (3 to 9 atoms): 22 to 38 s each on 4 vCPUs (AMD EPYC).", "ωB97X-D3(BJ) relaxations of a cation, with its vibrations, and its single points in four functionals and with spin–orbit coupling, in PySCF (9 atoms): 623 s on 8 vCPUs (AMD EPYC).", "ωB97X-D3(BJ) relaxations of an anion, with its vibrations, and its single points in four functionals and with spin–orbit coupling, in PySCF (9 atoms): 642 s on 8 vCPUs (AMD EPYC).", "search over shapes, conformers and spins, with the learned potential OrbMol-v2 (8 atoms): 13 s on 4 vCPUs (AMD EPYC).", "ωB97X-D3(BJ) relaxations of a neutral species, with its vibrations, and its single points in four functionals and with spin–orbit coupling, and its ions at that structure, its Hartree–Fock orbitals and its dipole in small fields, in PySCF, 4 runs (1 to 8 atoms): 20 to 898 s each on 4 vCPUs (AMD EPYC).", "CCSD(T) in a quadruple-zeta basis, in PySCF, 9 runs (3 to 8 atoms): 49 to 780 s each on 8 vCPUs (AMD EPYC, Intel Xeon).", "ωB97X-D3(BJ) relaxations of a cation, with its vibrations, and its single points in four functionals and with spin–orbit coupling, in PySCF, 4 runs (1 to 8 atoms): 14 to 600 s each on 4 vCPUs (AMD EPYC).", "ωB97X-D3(BJ) relaxations of an anion, with its vibrations, and its single points in four functionals and with spin–orbit coupling, in PySCF, 4 runs (1 to 8 atoms): 13 to 1,065 s each on 4 vCPUs (AMD EPYC).", "CCSD(T) in a quadruple-zeta basis, in PySCF, 6 runs (1 to 6 atoms): 6 to 38 s each on 4 vCPUs (AMD EPYC)."]}